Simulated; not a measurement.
{"formula": "Cs2Li2TiO4", "space_group": "P-1", "property": "quasiparticle band gap", "method": {"name": "G₀W₀ from r²SCAN with the DFT code's correction for the incomplete basis, without phonons or spin–orbit coupling, but for the values that name the coupling", "program": "The DFT code, with the basis correction from", "known_error": "In our tests on 28 compounds of Ti, V or Cr, G₀W₀ from r²SCAN with the basis correction and the self-energy's diagonal alone missed 9 measured band gaps by 0.3 eV on average (by 6% in the median) and by 0.9 at worst, and was too wide in 7 and too narrow in 2. It lay from 0.27 eV below to 2.61 eV above the 19 measured optical gaps, which excitons can lower, and differed from them by 32% in the median. Spin–orbit coupling was included in 24 of those tests."}, "notes": ["For the gap with spin–orbit coupling, each band edge is moved as the coupling moves it in r²SCAN.", "Excitons absorb light below this gap: by some tens of meV in a covalent semiconductor, by up to several tenths of an eV in an oxide, and by 1 to 4 eV where molecular ions or separate groups, such as NO₂⁻ or VO₄³⁻, hold them.", "Coordinates of k are in the reciprocal axes of the conventional cell."], "caution": "Some of these results are doubtful; see the notes after them.", "values": {"band_gap_eV": 6.44, "gap_type": "indirect", "valence_top_at": "zone-boundary point k = (0, 0.5, 0.5)", "conduction_bottom_at": "Γ", "least_direct_gap_eV": 6.55, "least_direct_gap_at": "Γ", "numerical_error_eV": 0.25, "quasiparticle_weight_at_valence_top": 0.76, "quasiparticle_weight_at_conduction_bottom": 0.84, "gap_between_the_same_states_in_r²SCAN_eV": 4.71, "gap_between_the_same_states_with_bare_exchange_eV": 13.9, "band_gap_with_spin_orbit_eV": 6.44, "least_direct_gap_with_spin_orbit_eV": 6.55}, "structure": {"cell": {"a": 5.795, "b": 5.903, "c": 9.387, "alpha": 83.46, "beta": 74.31, "gamma": 86.66}, "sites": [["Cs", "2i", 0.0308, 0.1474, 0.2831], ["Cs", "2i", 0.2831, 0.7262, 0.0147], ["Li", "2i", 0.1932, 0.5846, 0.4248], ["Li", "2i", 0.4299, 0.1793, 0.4402], ["Ti", "2i", 0.36, 0.3189, 0.7099], ["O", "2i", 0.13, 0.3619, 0.6047], ["O", "2i", 0.2389, 0.2047, 0.8987], ["O", "2i", 0.4038, 0.8626, 0.4021], ["O", "2i", 0.4767, 0.4265, 0.291]], "relaxed_in": "r²SCAN", "starting_structure": "a calculated one from the Materials Project"}, "ground_state": {"method": "r²SCAN", "program": "dft", "energy_above_hull_meV_per_atom": 0, "band_gap_eV": 4.71, "magnetic_order": "none"}, "notes_on_the_results": {"notes": ["In r²SCAN the valence-band top is at a point near k = (−0.05, 0.24, 0.49), where G₀W₀'s band is too near its own top to tell which is higher.", "On 18 k-points, with the screening and the empty bands cut off at 100 eV, G₀W₀'s gap is an unconverged 6.01 eV between the final edge states. Extrapolating the mesh, from 9 and 18 points, changes that by −0.01 eV. The DFT code's own correction for the incomplete basis, taken from two further runs on that finer mesh, one without it and one with it and with the program's own choice of bands and screening cutoff, changes it by +0.44 eV. An edge lies between the mesh's points, where the correction is interpolated. The numerical error is about ±0.25 eV, mostly from the basis. The basis's share of that error isn't measured for this crystal, but is taken as 40% of the correction, and at least 0.25 eV.", "The compact d levels of Ti converge very slowly with the basis in GW, so where they form a band edge, the gap rests on the DFT code's correction for that basis, and may be off by a few tenths of an eV. Its accuracy isn't established for Ti, where the error may be larger.", "Spin–orbit coupling changes r²SCAN's gap by under 0.02 eV.", "As is usual, this G₀W₀ takes only the self-energy's diagonal, and linearises the quasiparticle equation. The weights Z are from the runs without the basis correction.", "The DFT code gives the quasiparticle levels and their correction for the basis, and our own scripts extrapolate them in k-points and interpolate them onto a denser mesh of k-points."]}, "run_times": {"this_property": ["G₀W₀@r²SCAN quasiparticle energies with their ground state (18 atoms, 9 k-points, 757 bands, 100 eV screening cutoff): 59 s on 4 vCPUs (Intel Xeon).", "G₀W₀@r²SCAN quasiparticle energies with their ground state (18 atoms, 18 k-points, 757 bands, 100 eV screening cutoff): 22 s on 16 vCPUs (Intel Xeon).", "r²SCAN single point with band energies, 2 runs (18 atoms, 36 k-points): 17 s (bands at 11 k-points) and 18 s (bands at 2 k-points) on 4 vCPUs (Intel Xeon).", "G₀W₀@r²SCAN quasiparticle energies without the basis correction, with their ground state (18 atoms, 18 k-points, 757 bands, 100 eV screening cutoff): 60 s on 4 vCPUs (Intel Xeon).", "G₀W₀@r²SCAN quasiparticle energies with the basis correction, with their ground state (18 atoms, 18 k-points, 456 bands, 101 eV screening cutoff): 62 s on 4 vCPUs (Intel Xeon).", "r²SCAN+SOC single point with band energies (18 atoms, 36 k-points, with a search for the band edges over many further k-points): 35 s on 16 vCPUs (Intel Xeon).", "Together these used 30 vCPU-minutes."]}}